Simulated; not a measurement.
{"property": "formation energy and charge levels of a defect in a 2D semiconductor or insulator", "host": "monolayer SnS₂ (1T)", "formula": "SnS2", "defect": "In on a site of Sn beside a vacancy on a site of S", "symbol": "In_Sn–v_S", "series": ["Atoms on a site of Sn, beside a vacancy on a site of S, in monolayer SnS₂, with what is put in changing", "Monolayers with In on the site of a cation beside a vacancy on the site of an anion, with the host changing"], "method": "Plane-wave PAW DFT in our DFT code, on a free-standing monolayer that repeats only in its plane, with no symmetry and no vibrations. r²SCAN+rVV10 made 61 rough relaxations in a cell of 36 sites at one k-point, from different sites, remade bonds, random moves and net spins, and from the lowest neutral shapes among 120 relaxations in the learned potential PET-MAD and in another. r²SCAN+rVV10 relaxed the lowest few at each charge in the main cell of 108 sites at Γ, and HSE06, which has no dispersion here, relaxed the lowest few of those, and each charge's shape at the next. r²SCAN+rVV10 also tried HSE06's lowest. rev-vdW-DF2 relaxed only r²SCAN+rVV10's lowest, or failing that HSE06's. Each of these three functionals has its own lattice, which is held. Forces were brought under 0.025 eV/Å. The charges from −2 to +2 were tried. The screened hybrid is a single point on HSE06's structure. It is r²SCAN with a share of exact exchange that follows the sheet's calculated screening, from 13% at short range to 100% at long range. Spin–orbit coupling is only in the values that name it, which are single points with any moment along the normal. Each listed charge's lowest state in the main cell was tested by our DFT code's search for lower electronic states. A charged cell is corrected to a lone defect by our own form of the dielectric-slab correction (after Komsa and others, Phys. Rev. X 4, 031044), with r²SCAN+rVV10's static polarisabilities and the far atoms' potentials.", "lab_check_and_known_error": "This kind missed its lab check for levels, sites and ionisation energies, and passed it for the type of doping. The levels were measured by tunnelling in Mo and W dichalcogenides on substrates, while these sheets are free, and are themselves uncertain by 0.1 to 0.35 eV. With spin–orbit shifts added, HSE06's one-electron levels missed 21 measured depths by 0.30 eV on average (14% of the gap, against a mark of 10%), mostly by being shallower, and ordered 87% of clearly different pairs rightly. Its charge transition levels missed 12 by 0.29 eV (15%), the screened hybrid's by 0.27 (14%), and both ordered only 55% rightly. HSE06 had the measured type of doping in 24 of 26 cases, and the site, shape or spin in 10 of 14, some of them measured on thicker crystals, and two hosts' ionisation energies missed by 3% on average. Before doubtful measurements were set aside those were 25 of 29, 10 of 15 and, for three hosts, 6%. No formation energy was checked against a measurement. In r²SCAN+rVV10, and mostly in Mo and W dichalcogenides, a cell about twice as large moved formation energies and levels by 0.02 eV on average (under 1% of the mean energy or gap), though a shallow carrier's can move by 0.2. In that functional VASP repeated 49 formation energies to 0.02 eV on average (0.7% of their mean size), and 99 levels to under 0.01 eV (0.3% of the gap). In 59 cases from across this kind, a search with three times the starts found an HSE06 state that was over 0.1 eV lower (4% of a typical gap) at 10 of 195 charges, by up to 0.85 eV, though at none in a Mo or W dichalcogenide.", "definitions": "A defect counts as named while its guests stay near their sites and no other atom leaves its own by most of a bond. Other defects of the same atoms, such as swaps, weren't searched in full. Charge transition levels are thermodynamic, between the lowest shapes and spins found at each charge, and include the weakly screened energy of charging a sheet in vacuum. Of the band gaps, only the screened hybrid's and G₀W₀'s have that energy too, so a level just beyond another method's edge (a negative depth) can be inside a free sheet's gap. The screened hybrid's depths can be a few tenths of an eV too large, as its gap is mostly wider than G₀W₀'s and lacks spin–orbit coupling. A substrate or a dielectric would narrow the gap, and make donors and acceptors shallower. A carrier spreads over the cell if its mean weight on the outer half of the atoms is over 60% of that on all. A charge that is only such a carrier isn't counted, and a method that doesn't hold a charge has no value for its levels. A defect that is positive at mid-gap acts as a donor, and one that is negative as an acceptor, while a neutral one may still be a deep trap. There two charges are given where a level lies within 0.1 eV, and a neutral defect's spread carrier counts as given up. The screening length is 2π times the in-plane polarisability. One-electron levels are Kohn–Sham eigenvalues above that method's valence band, aligned by the far atoms with no charge correction. They're among the ten bands on either side of the last filled one, less those that spread over the cell. Without spin or spin–orbit coupling each holds two electrons. HSE06's solid reservoirs have r²SCAN+rVV10's cells, which are scaled to its own minimum unless they hold layers, chains or molecules. In a limit that is rich in one of the host's elements, the monolayer sets the other's, and no further compound is considered. A method in which the monolayer is unstable against its elements has no such limits. Heights count from the bent sheet, and nearest atoms are in Å from the defect's middle, with z along the normal. Moments are Hirshfeld's. A small v is a vacancy.", "notes": ["At the charge +2, r²SCAN+rVV10 didn't hold a further hole at the defect.", "In HSE06 the level to the charge -2 lies well inside the conduction band, and isn't listed."], "host_values": {"lattice_constants_Å": {"HSE06": [3.66], "r²SCAN+rVV10": [3.655], "rev-vdW-DF2": [3.683]}, "bonds_in_HSE06_Å": {"Sn–S": [2.56]}, "band_gap_eV": {"HSE06": 2.52, "screened hybrid": 3.58, "r²SCAN+rVV10": 1.95, "rev-vdW-DF2": 1.48, "r²SCAN+rVV10 with spin–orbit coupling": 1.96, "G₀W₀ from r²SCAN, on HSE06's structure": 3.38}, "valence_band_from_the_vacuum_eV": {"HSE06": -7.44, "screened hybrid": -8.03, "r²SCAN+rVV10": -7.11, "rev-vdW-DF2": -6.95, "r²SCAN+rVV10 with spin–orbit coupling": -7.11}, "static_screening_length_in_r²SCAN+rVV10_Å": 46.2, "carriers_trapped_by_the_perfect_sheet": {"about": "In the same cells and methods, the sheet with no defect was searched for a pair of holes or of electrons that traps itself, from joined atoms and broken bonds, and in HSE06 for a single carrier, from a few distortions. A positive depth means that they are lower trapped than in the band, and a negative one that the state is metastable. No barrier to trapping was calculated, and none of this was checked against a measurement.", "states": [{"carriers": "two holes", "structure_in_HSE06": "Of the host's atoms, these have drawn together: S–S from 3.66 to 2.11 Å. Of the host's atoms, these have drawn apart: S–Sn from 2.56 to 3.73 Å and S–Sn from 2.56 to 3.74 Å. The sheet bends by 0.2 Å across the cell.", "transition": "(+2/0)", "above_the_valence_band_eV": {"HSE06": 0.08, "screened hybrid": 0.51, "r²SCAN+rVV10": -0.37}}]}, "formation_energy_eV_per_formula_unit": {"HSE06": -1.36, "r²SCAN+rVV10": -1.38, "rev-vdW-DF2": -1.11}}, "formation_energy_when_neutral_eV": {"from solid In (I4/mmm), α-Sn and α-S": {"HSE06": 1.32, "r²SCAN+rVV10": 1.48, "rev-vdW-DF2": 1.3}, "on the two limits": "They are lower bounds, since a guest's own compounds with the host's elements may form first, which can raise them by several eV.", "Sn-rich, with In from solid In (I4/mmm)": {"HSE06": 0.65, "r²SCAN+rVV10": 0.79, "rev-vdW-DF2": 0.75}, "S-rich, with In from solid In (I4/mmm)": {"HSE06": -0.03, "r²SCAN+rVV10": 0.1, "rev-vdW-DF2": 0.2}}, "energy_to_part_it_into_its_two_neutral_defects_eV": {"HSE06": 1.7, "r²SCAN+rVV10": 1.49, "rev-vdW-DF2": 1.15}, "charge_with_the_Fermi_level_at_mid_gap": {"HSE06": "+1", "screened hybrid": "+1", "r²SCAN+rVV10": "+1", "rev-vdW-DF2": "+1"}, "charges_stable_within_the_gap": {"HSE06": [1, 0, -1], "screened hybrid": [1, 0, -1]}, "charge_transition_levels": [{"transition": "(+1/0)", "from_the_vacuum_eV": {"HSE06": -5.61, "screened hybrid": -5.72, "r²SCAN+rVV10": -5.73, "rev-vdW-DF2": -5.86, "r²SCAN+rVV10 with spin–orbit coupling": -5.72}, "above_the_valence_band_eV": {"HSE06": 1.83, "screened hybrid": 2.3, "r²SCAN+rVV10": 1.39, "rev-vdW-DF2": 1.09, "r²SCAN+rVV10 with spin–orbit coupling": 1.39}, "below_the_conduction_band_eV": {"HSE06": 0.69, "screened hybrid": 1.28, "r²SCAN+rVV10": 0.57, "rev-vdW-DF2": 0.4, "r²SCAN+rVV10 with spin–orbit coupling": 0.57}}, {"transition": "(0/-1)", "from_the_vacuum_eV": {"HSE06": -5.33, "screened hybrid": -5.35, "r²SCAN+rVV10": -5.31, "rev-vdW-DF2": -5.51, "r²SCAN+rVV10 with spin–orbit coupling": -5.31}, "above_the_valence_band_eV": {"HSE06": 2.12, "screened hybrid": 2.68, "r²SCAN+rVV10": 1.8, "rev-vdW-DF2": 1.43, "r²SCAN+rVV10 with spin–orbit coupling": 1.8}, "below_the_conduction_band_eV": {"HSE06": 0.41, "screened hybrid": 0.91, "r²SCAN+rVV10": 0.15, "rev-vdW-DF2": 0.05, "r²SCAN+rVV10 with spin–orbit coupling": 0.16}}], "agreement_of_the_methods": "HSE06, r²SCAN+rVV10 and rev-vdW-DF2 agree on the sign of the formation energy from the elements, and span 0.18 eV, or 12% of the largest. HSE06, screened hybrid, r²SCAN+rVV10 and rev-vdW-DF2 agree on its charge at mid-gap. From the vacuum, the 4 functionals' (+1/0) levels span 0.25 eV, or 10% of HSE06's gap. From the vacuum, the 4 functionals' (0/-1) levels span 0.20 eV, or 8% of HSE06's gap.", "states": [{"charge": 1, "method": "HSE06", "net_spin_μB": 0, "structure": "One In lies 0.20 Å along the normal and 0.22 Å sideways from a site of Sn, with 5 S at 2.48 and 2.57 (×4) Å. A site of S is empty, and around it Sn–Sn is 4.13 Å, against 3.66 Å in the perfect sheet. The two sites are 2.56 Å apart.", "Bader_charges_e": ["In +1.39"], "one_electron_levels_in_the_gap_eV": {"HSE06": [], "r²SCAN+rVV10 with spin–orbit coupling": []}, "charge_correction_eV": 0.6, "nearest_atoms": ["In 0.00 -1.17 -0.30", "S 1.81 -1.97 1.34", "S -1.82 -1.97 1.34", "S 0.00 -3.26 -1.63", "S 1.83 0.17 -1.52", "S -1.83 0.16 -1.53", "Sn 2.07 2.33 -0.37", "Sn -2.07 2.33 -0.38", "Sn 1.84 -4.14 -0.05", "Sn -1.84 -4.14 -0.06", "S -1.82 4.22 1.27", "S 1.82 4.23 1.28", "S 3.60 1.23 1.32", "S -3.60 1.23 1.31", "S 0.00 3.23 -1.55", "Sn 3.66 -0.96 -0.05", "Sn -3.66 -0.96 -0.06"]}, {"charge": 0, "method": "HSE06", "net_spin_μB": 1, "structure": "One In lies 0.29 Å along the normal and 0.21 Å sideways from a site of Sn, with 5 S at 2.49, 2.52, 2.59 (×2) and 2.61 Å. A site of S is empty, and around it Sn–Sn is 3.93 Å, against 3.66 Å in the perfect sheet. The two sites are 2.56 Å apart. The sheet bends by 0.2 Å across the cell.", "largest_moments_μB": ["Sn 0.33", "S 0.17", "S 0.14", "S 0.14", "S 0.11"], "Bader_charges_e": ["In +1.39"], "one_electron_levels_in_the_gap_eV": {"HSE06": ["0.08: up, filled, 92% on S, 5% on Sn", "1.36: up, filled, 63% on S, 36% on Sn", "0.09: down, filled, 92% on S, 5% on Sn", "2.39: down, empty, 64% on S, 36% on Sn"], "r²SCAN+rVV10 with spin–orbit coupling": ["0.10 (×2): filled", "1.23: filled", "1.83: empty"]}, "nearest_atoms": ["In -0.03 -1.16 -0.39", "S 1.81 -1.96 1.25", "S 0.01 -3.30 -1.67", "S -1.78 -2.02 1.35", "S -1.89 0.11 -1.53", "Sn -1.84 2.19 0.03", "S 1.83 0.17 -1.61", "Sn 2.05 2.36 -0.46", "Sn -1.82 -4.15 -0.06", "Sn 1.84 -4.14 -0.11", "S 3.59 1.23 1.23", "S 1.89 4.22 1.28", "Sn 3.65 -0.95 -0.15", "Sn -3.63 -0.97 -0.01", "S -1.76 4.41 1.48", "S 0.05 3.32 -1.57", "S -3.70 1.09 1.52"], "next_states_found": [{"higher_by_eV": {"HSE06": 0.23}, "net_spin_μB": 1, "structure": "One In lies 0.23 Å along the normal and 0.21 Å sideways from a site of Sn, with 5 S at 2.49, 2.56 (×2) and 2.58 (×2) Å. A site of S is empty, and around it Sn–Sn is 4.08 Å, against 3.66 Å in the perfect sheet. The two sites are 2.56 Å apart."}]}, {"charge": -1, "method": "HSE06", "net_spin_μB": 0, "structure": "One In lies 0.38 Å along the normal and 0.21 Å sideways from a site of Sn, with 5 S at 2.47, 2.51, 2.61 (×2) and 2.65 Å. A site of S is empty, and around it Sn–Sn is 3.77 Å, against 3.66 Å in the perfect sheet. The two sites are 2.56 Å apart. The sheet bends by 0.3 Å across the cell.", "Bader_charges_e": ["In +1.39"], "one_electron_levels_in_the_gap_eV": {"HSE06": ["0.16: filled, 92% on S, 7% on Sn", "0.22: filled, 92% on S, 5% on Sn", "1.16: filled, 66% on S, 33% on Sn"], "r²SCAN+rVV10 with spin–orbit coupling": ["0.18 (×2): filled", "0.24 (×2): filled", "1.11 (×2): filled"]}, "charge_correction_eV": 0.58, "nearest_atoms": ["In -0.05 -1.15 -0.48", "Sn -1.62 2.05 0.41", "S 1.80 -1.94 1.19", "S -1.93 0.06 -1.54", "S -1.75 -2.07 1.34", "S 0.02 -3.33 -1.70", "S 1.85 0.18 -1.67", "Sn 2.03 2.38 -0.51", "Sn -1.81 -4.15 -0.08", "S 3.58 1.22 1.18", "Sn 1.85 -4.14 -0.14", "Sn -3.60 -0.97 0.00", "Sn 3.64 -0.94 -0.20", "S 1.94 4.23 1.29", "S 0.09 3.38 -1.59", "S -3.77 0.97 1.65", "S -1.69 4.56 1.63"]}], "lowest_neutral_shapes_of_the_search": [{"method": "r²SCAN+rVV10, roughly, in the small cell", "above_the_lowest_eV": 0.0, "net_spin_μB": 1, "structure": "One In lies 0.26 Å along the normal and 0.20 Å sideways from a site of Sn, with 5 S at 2.50, 2.53, 2.58, 2.60 and 2.62 Å. A site of S is empty, and around it Sn–Sn is 3.87 Å, against 3.66 Å in the perfect sheet. The two sites are 2.57 Å apart."}, {"method": "r²SCAN+rVV10, roughly, in the small cell", "above_the_lowest_eV": 2.01, "net_spin_μB": 1, "structure": "One S lies 0.68 Å beyond the sheet's outer plane of atoms, with 1 S at 2.05 Å and 1 In at 2.46 Å. One In lies 0.08 Å along the normal and 0.33 Å sideways from a site of Sn, with 4 S at 2.46, 2.49 (×2) and 2.55 Å. From it, that site's other neighbours are 1 S at 3.35 Å. A site of S is empty, and around it Sn–Sn is 3.95 Å, against 3.66 Å in the perfect sheet. A site of S is empty, and around it Sn–Sn is 3.53 Å, against 3.66 Å in the perfect sheet. The sheet bends by 0.2 Å across the cell."}], "run_times": ["r²SCAN+rVV10 single point in our DFT code (36 atoms): 12 s on 4 vCPUs (AMD EPYC).", "r²SCAN+rVV10 rough relaxations of the search, up to eight in turn, in our DFT code, 14 runs (35 atoms): 38 to 1,192 s each on 4 vCPUs (AMD EPYC, Intel Xeon).", "relaxations with a learned potential, and not DFT (35 atoms): 10 s on one shared H100.", "relaxations with the learned potential PET-MAD, and not DFT (35 atoms): 64 s on 16 vCPUs (Intel Xeon).", "r²SCAN+rVV10 single point in our DFT code, 6 runs (107 to 108 atoms): 27 to 138 s each on 16 vCPUs (AMD EPYC, Intel Xeon).", "r²SCAN+rVV10 relaxation in our DFT code, 7 runs (107 atoms): 67 to 857 s each on 16 vCPUs (AMD EPYC, AMD EPYC 9755, Intel Xeon).", "HSE06 single point in our DFT code (108 atoms): 14 s on one H100.", "HSE06 relaxation in our DFT code, 3 runs (107 atoms): 224 to 465 s each on 16 vCPUs (AMD EPYC 9755).", "HSE06 relaxation in our DFT code, 7 runs (107 atoms): 14 to 24 s each on one H100.", "HSE06 search for a lower electronic state in our DFT code, 4 runs (107 atoms): 25 to 32 s each on one H100.", "r²SCAN+rVV10 search for a lower electronic state in our DFT code, 4 runs (107 atoms): 170 to 297 s each on 16 vCPUs (AMD EPYC, Intel Xeon).", "screened hybrid single point in our DFT code (108 atoms): 26 s on one H200.", "screened hybrid single point with a search for a lower electronic state in our DFT code, 4 runs (107 atoms): 31 to 79 s each on one H100.", "rev-vdW-DF2 single point in our DFT code (108 atoms): 23 s on 16 vCPUs (AMD EPYC).", "rev-vdW-DF2 relaxation with a search for a lower electronic state in our DFT code, 4 runs (107 atoms): 75 to 760 s each on 16 vCPUs (AMD EPYC, Intel Xeon).", "r²SCAN+rVV10 spin–orbit single point in our DFT code (108 atoms): 13 s on one H200.", "r²SCAN+rVV10 spin–orbit single point with a search for a lower electronic state in our DFT code, 4 runs (107 atoms): 11 to 31 s each on one H100."]}